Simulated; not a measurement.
{"material": "amorphous Al₆₅Ti₁₉Sr₁₆ oxide", "nominal_atomic_percent": {"Al": 25.84, "O": 60.24, "Sr": 6.36, "Ti": 7.55}, "how_its_cells_were_made": "The learned potential PET-MAD-S 1.6 cooled 6 melts of about 101 atoms (starting temperature 3100 to 3500 K) at 68 to 76 K/ps, with its pressure corrected to DFT's, to 45% of their starting temperature, and then to 300 K in a few ps. VASP, in r²SCAN+rVV10 without spin, then relaxed each glass's atoms and volume at 0 K. Springs kept the hot anions from pairing. So fast a quench leaves more disorder than a real glass has, and the composition may really crystallise or unmix.", "cell": "Number 3 of 6. One cell's values scatter about the glass's.", "atoms_in_the_cell": {"Al": 26, "O": 61, "Sr": 6, "Ti": 8}, "structure": {"method": "A learned potential's quench, last relaxed in r²SCAN+rVV10 by our DFT code.", "cubic_cell_side_angstrom": 10.589, "positions_angstrom": {"Al": [[5.9, 4.76, 9.61], [9.29, 5.23, 4.66], [5.15, 5.99, 4.68], [8.16, 6.68, 2.16], [0.66, 10.33, 4.1], [5.42, 5.07, 1.82], [0.42, 8.04, 9.66], [8.26, 3.74, 0.89], [8.12, 8.31, 8.95], [1.17, 8.38, 6.39], [0.79, 3.04, 8.52], [2.29, 0.36, 10.22], [8.56, 3.29, 8.69], [0.7, 2.62, 5.33], [2.61, 7.42, 3.63], [7.45, 5.76, 7.08], [9.0, 1.48, 3.4], [6.58, 3.36, 3.61], [4.7, 6.65, 7.28], [6.96, 9.69, 0.72], [10.1, 6.04, 7.76], [3.07, 3.45, 0.08], [5.72, 8.24, 3.15], [7.4, 0.36, 7.58], [4.61, 0.28, 1.63], [2.04, 5.66, 8.67]], "O": [[1.02, 1.55, 9.6], [3.45, 1.73, 0.42], [1.22, 5.55, 7.12], [8.54, 1.69, 7.85], [7.34, 0.67, 5.86], [0.21, 7.85, 7.78], [3.58, 0.43, 8.9], [9.65, 10.39, 3.21], [3.83, 4.4, 1.3], [1.79, 9.14, 3.34], [9.43, 2.62, 2.12], [5.9, 0.95, 8.2], [7.34, 3.8, 9.86], [5.17, 4.57, 3.62], [9.09, 6.04, 6.21], [9.51, 8.96, 9.85], [3.27, 10.01, 0.92], [0.85, 2.18, 7.03], [7.67, 3.93, 7.16], [4.5, 0.49, 5.88], [0.1, 9.51, 5.55], [5.91, 5.59, 8.08], [8.4, 6.63, 8.44], [0.22, 8.08, 1.14], [5.7, 5.9, 0.3], [8.82, 5.39, 1.18], [0.67, 0.23, 1.16], [0.8, 6.32, 9.72], [8.12, 8.44, 1.69], [4.66, 1.06, 3.16], [6.71, 8.78, 9.86], [9.24, 6.59, 3.56], [6.45, 6.65, 2.76], [1.85, 7.29, 5.26], [3.52, 6.47, 8.6], [9.49, 2.03, 5.06], [2.78, 7.43, 1.73], [1.43, 3.26, 1.09], [6.35, 9.45, 4.24], [0.22, 4.35, 4.81], [3.95, 5.61, 5.99], [5.99, 2.68, 5.25], [7.26, 1.62, 3.48], [8.15, 9.4, 7.57], [7.97, 4.08, 4.49], [2.31, 9.57, 7.0], [6.39, 6.55, 5.83], [1.7, 9.23, 9.89], [2.45, 3.47, 5.39], [4.85, 8.44, 7.44], [4.72, 3.36, 9.45], [1.23, 1.39, 4.12], [5.53, 9.25, 1.75], [2.2, 3.95, 9.15], [4.36, 7.47, 3.98], [2.25, 5.62, 3.55], [9.47, 2.83, 10.28], [5.88, 0.68, 0.42], [6.73, 3.77, 1.87], [10.04, 4.24, 8.32], [8.38, 0.21, 0.74]], "Sr": [[4.46, 7.9, 10.28], [4.28, 3.12, 6.85], [10.51, 0.05, 7.84], [8.42, 8.51, 5.22], [0.65, 5.62, 1.59], [3.03, 2.94, 3.12]], "Ti": [[5.85, 0.61, 4.58], [1.94, 5.25, 5.34], [1.86, 8.92, 1.46], [3.99, 10.01, 7.28], [5.0, 1.51, 9.66], [0.12, 2.04, 0.8], [7.85, 2.57, 5.87], [9.57, 9.62, 1.31]]}}, "density": {"method": "The volume that VASP's r²SCAN+rVV10 gave after the learned potential's quench.", "known_error": "It was 4% from the measured density (root mean square) in 45 oxide glasses and dense films.", "g_per_cm3": 3.62}, "thermal_conductivity": {"method": "Calculated by the harmonic theory of Allen and Feldman, in r²SCAN+rVV10 without spin, by our plane-wave PAW DFT code. That relaxed the cell's atoms again at its volume, to 0.003 eV/Å, and found its force constants by perturbation theory, at 500 eV and Γ. They were interpolated to 4×4×4 wavevectors, with the long-ranged forces of the Born charges. A mode's diffusivity sums its couplings to the others by the heat flux, and we gave that sum's delta function a Gaussian's standard deviation of 1.4 meV, which is four spacings of the lower half of the modes. The modes have Bose–Einstein statistics, and the structure is frozen at every temperature. Anharmonicity, the long free paths of sound waves, any electrons' heat and a film's interfaces are left out.", "known_error": "It usually reads low, and it failed its check on films. For about 55 bulk oxide glasses at room temperature, it gave a median 0.8 of the measured value, and 0.65 to 1.1 for eight in ten. About a quarter of those were measured as diffusivities, which we multiplied by our own heat capacities. For 19 oxide and nitride films the median was 0.8 too, but that range was 0.5 to 1.6, and it predicted the changes between one laboratory's films no better than assuming none. In–Zn and In–Ga–Zn oxides read 0.45 to 0.75, and no oxide of Hf or Zr could be checked. Other temperatures are nearly unchecked, and the cold values can be much lower still, as Si₃N₄'s was at 100 K.", "at_300_k_w_per_m_k": 1.15, "along_x_y_and_z_at_300_k_w_per_m_k": [1.15, 1.07, 1.21], "by_temperature_w_per_m_k": {"100 K": 0.488, "150 K": 0.732, "200 K": 0.914, "250 K": 1.05, "300 K": 1.15, "400 K": 1.27, "500 K": 1.34, "600 K": 1.39}}, "dielectric_response": {"method": "Perturbation theory in r²SCAN+rVV10 by our DFT code, on a shifted 2×2×2 mesh, with the ions' part from the harmonic modes at Γ. One soft mode can dominate that part in a cell.", "known_error": "These weren't themselves checked against measurements. In 356 oxide cells both constants were a median 2% above those of a method in VASP, whose static constant erred by about 25% against measured oxides. That one was 1.6 to 1.8 times too high for five of nine films with much La or Zr, and only 0.4 to 0.6 of the four highest measured constants, those of Nb₂O₅, SrTa₂O₆, LaLuO₃ and a bismuth borate.", "electronic_dielectric_constant": 3.32, "static_dielectric_constant": 11.6, "mean_born_charges_e": {"Al": 2.84, "O": -2.01, "Sr": 2.55, "Ti": 4.2}}, "run_times": ["r²SCAN+rVV10 relaxation, perturbation theory with a field and Allen–Feldman sums in our DFT code (101 atoms): 476 s on 16 vCPUs (AMD EPYC)."]}